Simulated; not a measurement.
{"formula": "Co6Ge2C", "space_group": "P4/mmm", "property": "optical response and colour of a metal", "method": {"name": "r²SCAN", "program": "dft", "known_error": "In our tests on 21 metals, its reflectance near 633 nm missed the measured one by 4 percentage points in the median, but by 19 to 28 in copper, TiN and AuAl₂, and in an earlier test by 38 in VN."}, "notes": ["The spectrum is that of independent particles, without local fields or spin–orbit coupling. The free electrons' damping isn't calculated, but taken as 0.1 eV. The transitions between bands are smeared by 0.1 eV, and their lifetimes, which would smooth peaks and dips, are left out.", "A reflectance is a flat surface's at normal incidence, and the colour is that of its mirror reflection in daylight. They and ε are means over polarisations. The film is free-standing and has that mean ε, and the sunlight is AM1.5G. The sphere is far smaller than the wavelength, and a value for a range is a mean over photon energy.", "These are the figures of the magnetic order that is given, and can change much with that order. The plasma energy and colour can be far off if the moments are false.", "The lowest plasmon is taken as the first energy at which ε₁ rises through zero with an ε₂ under 2, or under 5 if that zero is sharp. The strongest peak of energy loss can lie far higher. Over 8 eV ε₁ often grazes zero, so the plasmon can be many eV wide, and another zero could have counted. Its energy hasn't been tested against measurement.", "The remaining notes are on the crystal's structure and ground state.", "r²SCAN puts the magnetic metals Cr, Fe and Co too low in energy beside many of their compounds, so one that has been made can seem unstable, most of all where that element is among its competing phases.", "r²SCAN can give a metal moments that are too large, or that the real one lacks, and can choose the wrong order."], "caution": "The crystal's structure or ground state is in some doubt; see the notes after the results.", "values": {"unscreened_plasma_energy_of_free_electrons_eV": 3.44, "least_unscreened_plasma_energy_over_polarisations_eV": 3.35, "polarisation_of_plasmon_and_onset": "none, as they are those of the mean ε", "lowest_plasmon_eV": 18.35, "interband_onset_eV": null, "reflectance_percent": {"450 nm": 50, "550 nm": 53, "633 nm": 54, "650 nm": 54}, "permittivity_at_633_nm": {"ε1": 3.6, "ε2": 23}, "interband_ε2": {"0.5 eV": 40, "0.75 eV": 32, "1 eV": 32, "1.25 eV": 30, "1.5 eV": 30, "2 eV": 23, "3 eV": 15, "5 eV": 11}, "colour_CIELAB": {"L*": 78, "a*": 0, "b*": 3, "C*": 3}, "sunlight_absorbed_by_an_opaque_piece_percent": 45, "daylight_through_a_10_nm_film_percent": 21, "width_of_hyperbolic_range_eV": 0.0, "absorption_of_a_small_sphere_in_water_um2_per_um3": {"400 to 700 nm": 13, "700 to 1350 nm": 4.4}, "mean_interband_ε2_from_800_to_2500_nm": 32}, "structure": {"cell": {"a": 3.69, "c": 7.178}, "sites": [["Co", "2e", 0, 0.5, 0.5], ["Co", "2f", 0, 0.5, 0], ["Co", "2g", 0, 0, 0.259], ["Ge", "2h", 0.5, 0.5, 0.2552], ["C", "1a", 0, 0, 0]], "relaxed_in": "r²SCAN", "starting_structure": "a calculated one from the Alexandria database"}, "ground_state": {"method": "r²SCAN", "program": "dft", "energy_above_hull_meV_per_atom": 173, "magnetic_order": "ferrimagnetic", "kind_of_order_is_decided_in_this_method": false}, "notes_on_the_results": {"notes": ["The free electrons' plasma energy is 3.44 eV (3.4 across c and 3.6 along c). The mean ε₁ first rises through zero at 0.64 eV, but with an ε₂ of 39 that is too damped to count as a plasmon. The lowest zero that is sharp, or has little loss, is the plasmon at 18.35 eV.", "Up to 8 eV, the mean ε₂ of the transitions between bands has a local peak of 13 at 5.3 eV. It is already over 1 at 0.3 eV, the lowest energy that is looked at, so no onset is given. A clear window, in which it stays under 1 just above the plasmon, is looked for only where the plasmon lies under 5 eV.", "The absorption of a small sphere of it in water has no strong, clear peak between 0.5 and 5 eV, but rises to 34 μm² per μm³ by 5 eV. The sphere's plasmon needs ε₁ near −3.5 and a small ε₂.", "From 5.32 eV to 5.89 eV, ε₁ is negative for one polarisation and positive for another, and that is the widest of several such stretches. But to count as hyperbolic it has to be larger in size than ε₂ in both, and no such range is 0.05 eV wide. Within that stretch it comes nearest at 5.46 eV, where ε is −1.5 + 12i across c and 1.7 + 13i along c.", "The remaining notes are on the crystal's structure and ground state.", "The magnetic order is undecided, since the lowest states are too close to rank with confidence."]}, "run_times": {"this_property": ["r²SCAN single point with independent-particle optics (9 atoms, 968 k-points, 484-point k-mesh for the optics, 133 bands, k·p interpolation between the k-points, spin-polarised): 3.6 min on 4 vCPUs (AMD EPYC)."]}}